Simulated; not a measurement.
{"material": "amorphous ScTaO₄ on Si", "family": "amorphous insulators on silicon, germanium and other cubic channels", "design": {"channel": "Si", "host": "Sc", "guest": "Ta", "share": 0.5, "nitrogen": 0}, "what": "band alignment of amorphous ScTaO₄ and Si(001), as the mean of 10 stacks", "method": "A stack is periodic, with two abrupt interfaces on Si(001), and has no native oxide, interlayer, hydrogen or fixed charge. The insulator has just enough extra anions to take the electrons of the faces' cut bonds. The insulator was melted and quenched between the faces by the learned potential PET-MAD, with every mass set to 25 u, under restraints that keep the channel whole, its back bonds free of anions, the anions apart and the film unpolarised. Then r²SCAN relaxed it for up to about eight steps at one k-point, with the channel's inner planes held, and lined up the two sides by the potentials at their atoms. The insulator's edges are medians over 6 cells of the glass alone, which PET-MAD quenched and r²SCAN relaxed. They are from PBE0 with 1/ε∞ of exact exchange, in one snapshot of PET-MAD's zero-point and 300 K vibrations. The channel's edges are HSE06's at r²SCAN's lattice, with the valence edge raised as spin–orbit coupling raises r²SCAN's. The code is our DFT code, but for the channel's lattice and spin–orbit shift and the glass's ε∞, which are VASP's. The optical permittivity is from r²SCAN in VASP.", "check_against_measurements": {"summary": "This method failed its check, against internal photoemission from one group on 12 channels and photoemission from seven groups on silicon. Between channels, a change in the insulator's conduction edge over the channel's valence edge was 0.68 eV off (root mean square), where 0.5 was allowed and predicting no change gives 0.70. A change of insulator was 0.69 eV off for electrons, against 0.64, and 0.87 for holes, against 0.92. Without silica, both were about twice as far off as predicting no change. Against internal photoemission, the conduction edges of insulators other than silica lay 0.5 eV too low on silicon, on average, and 0.5 eV too high on germanium. Barriers for holes were 0.7 eV too high on average, and Al₂O₃'s and HfO₂'s on silicon 0.9 to 2.3 eV too high. Nine of the alloy channels weren't compared, SiGe among them. The channel's gap, which the barrier for electrons subtracts, is unchecked, as are the density, the permittivity and the bonds.", "properties": {}}, "caveats": ["The potential feels no long-range field, and it sets where the ions near the interface end up, and so the interface's dipole. Melting eight pairs again in r²SCAN moved their mean barriers by up to 0.7 eV, and the standard errors leave that out.", "A stack has a gap if r²SCAN gives it over 0.3 eV at its one k-point. The others are averaged in, and the mean is unsound if they are the majority.", "By our own rule, a cell is partly crystallised if its cations' strongest Bragg peak is over half a perfect crystal's. Glassy ones have 0.15 to 0.4 of it, and some lie between.", "The hybrid's gaps of these glasses can miss those of real films by about 2 eV either way. Silica's is 9.9 eV against a measured 8.9 (Afanas'ev and Stesmans, 2000)."], "against_photoemission": "This very pair wasn't compared. In the check's LaScO₃ on Si, the insulator's conduction edge over the channel's valence edge is 0.18 eV below one group's measured value, and the barrier for holes is within 0.1 eV of what follows from that group's gap of the insulator. In the check's Sc₂O₃ on Si, the insulator's conduction edge over the channel's valence edge is 0.33 eV below one group's measured value, and the barrier for holes is 0.51 eV above what follows from that group's gap of the insulator. In the check's Ta₂O₅ on Si, the barrier for holes is 0.53 eV above one group's measured value. This design may miss by another amount.", "percent_of_stacks_with_a_gap": 80.0, "channel_gap_ev": 1.117, "values": {"electron_barrier_ev": 0.78, "hole_barrier_ev": 3.846, "insulator_gap_ev": 5.743, "density_g_cm3": 5.611, "optical_permittivity": 3.879}, "standard_errors_of_sampling": {"electron_barrier_ev": 0.147, "hole_barrier_ev": 0.141, "insulator_gap_ev": 0.099, "density_g_cm3": 0.058, "optical_permittivity": 0.041}, "standard_deviation_between_stacks_ev": 0.408, "with_the_glass_edges_from": {"r2scan": {"electron_barrier_ev": 0.002, "hole_barrier_ev": 2.92}, "hse06": {"electron_barrier_ev": 0.421, "hole_barrier_ev": 3.587}, "dielectric_dependent_pbe0_at_rest": {"electron_barrier_ev": 0.85, "hole_barrier_ev": 4.042}}, "partly_crystallised_but_counted_with_the_rest": {"stacks": "0 of 10", "cells_of_the_glass": "0 of 6"}, "definitions": "The barrier for holes is the channel's valence edge less the insulator's, and that for electrons is the insulator's conduction edge less the channel's. By our own rule, the glass's valence edge passes over one filled level for every 20 anions, which in oxides usually puts it 0.2 to 0.7 eV under the highest, and with nitrogen can put it further. Its conduction edge passes over up to as many empty levels that are spread over fewer than ten atoms.", "run_times": ["r²SCAN and HSE06 on the channel's crystal in our DFT code (8 atoms): 26 s on 16 vCPUs (Intel Xeon).", "melt, quench and vibrations of the glass with PET-MAD, 6 runs (102 atoms): 1,487 to 1,581 s each on 4 vCPUs (AMD EPYC).", "r²SCAN relaxation of the glass in our DFT code, 6 runs (102 atoms): 207 to 460 s each on 16 vCPUs (AMD EPYC).", "levels of the glass in our DFT code, once with HSE06 and twice with dielectric-dependent PBE0, 6 runs (102 atoms): 228 to 411 s each on 16 vCPUs (AMD EPYC).", "melt and quench of the insulator on the channel with PET-MAD, 10 runs (218 atoms): 449 to 1,263 s each on 16 vCPUs (AMD EPYC, Intel Xeon).", "r²SCAN relaxation of the stack in our DFT code, 10 runs (218 atoms): 136 to 573 s each on 16 vCPUs (AMD EPYC, Intel Xeon)."]}